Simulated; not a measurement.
{"film": "amorphous In–Ga–Zn oxide (In:Ga:Zn = 2:1:3)", "defect": "one added H", "method": "Plane-wave PAW DFT in VASP 6.6.1, with the potentials In_d, Ga_d_GW, Zn, O and H, at 450 eV, in a periodic amorphous cell of about 72 metal atoms, made self-consistent at the one k-point (¼, ¼, ¼). Each run begins with a rough one in PBEsol, which in a charged cell gives a BRMIX warning, as it starts from neutral atoms. Every run is a single point at a structure that r²SCAN relaxed in our DFT code, in a cell that a learned potential had quenched. A defect's structure is a minimum from a search about one site. It needn't be the lowest there, nor its charge the stable one. The cell has one defect for about 100 O, and a uniform background cancels any charge. Its O are matched to the perfect film's by the least movement, which also names any vacant site, and a distance from the defect is from the nearest of that site and its H. r²SCAN and LAK are meta-GGAs, and HSE06 is a screened hybrid. A shift is a core electron's binding energy, as XPS sees it, less its element's mean in the perfect cell. An initial-state shift has no hole, and is that of the depth of r²SCAN's 1s level, for the metals too. A shift with the hole comes from the cost in total energy of taking an electron from one atom's O 1s, In 3d, Ga 2p or Zn 2p shell and out of the cell, while the valence electrons relax, without spin, and the atoms and the other core electrons are held. That cost less the 1s level's depth is set against its mean over eight O, or two atoms of that metal, drawn at random from the perfect cell, and the difference is added to the initial-state shift. A defect's cell is aligned with the perfect one on the levels of the half of the atoms that lie furthest from the defect. The atoms described are any hydroxyl's O, the nearest metal to any H on metal and, where electrons are trapped, the nearby metal or pair of metals whose spheres gain most s electrons in r²SCAN. Beside an H, those must also match the metals that hold the electrons in our DFT code. If that leaves no O or no metal, the most changed one is added, which is that within 4 Å whose 1s level the defect moves most, up or down. In, Ga and Zn count as bonded to O within 2.65, 2.35 and 2.5 Å, and to H within 2.45, 2.2 and 2.25, and H to O within 1.3.", "film's_making": "The film is modelled by 7 cubic, periodic and stoichiometric cells of 162 atoms, with no surface and no hydrogen of their own. A learned potential cooled each from a melt, at 10 K/ps from 1,900 to 700 K, at no pressure. 3 more of this film's cells were dropped for beginning to crystallise. r²SCAN relaxed the cells to zero pressure, though a cube keeps a shear stress of about 1 GPa, and aged them: it put a vacancy (neutral, and +2) or a proton at each O, or a hydride beside each metal atom, relaxed, undid that and relaxed again, and kept any form that was over 0.04 eV lower with no O–O or metal–metal bond. A wider search can still find lower ones. A sputtered or ALD film isn't made so, and its structure may differ.", "known_errors": "An initial-state shift can have the wrong sign beside a defect: in our first 450 or so defects, r²SCAN's hole added 0.4 to 1.0 eV at a hydroxyl, and took 0.3 to 1.0 eV from a metal with trapped electrons, 0.2 ± 0.1 from a hydride's metal and 0.1 ± 0.2 from an O beside a vacancy. Beside a charged defect that was alone, with no free carriers, the shifts would be roughly 0.2 eV higher for each positive charge and lower for each negative one, which can be 100% of them, and that isn't added. The few drawn atoms leave the zero of the shifts with a hole unsure by about 0.04 eV, or 8% of a shift of 0.5 eV. In five defects' cells, a cutoff of 600 eV or four k-points moved r²SCAN's shifts by at most 0.01 eV, or 2% of their mean size. Between gases, such shifts were within about 5% of those of PySCF with all electrons, though each metal had only two or three gases. No larger cell was tried, and no second code has repeated a film.", "lab_check": "Against hydroxyls' measured O 1s shifts in eight crystalline hydroxides and oxyhydroxides, r²SCAN's were 14% (0.16 eV) off on average, mostly too small, which passes our bar of 25%. LAK's and HSE06's were 12% off. In amorphous InGaZnO₄, ZnGa₂O₄ and ZnAl₂O₄, seven separations of O 1s from a metal's line, less the same in that metal's own oxide, were 92% (0.23 eV) off in r²SCAN, which misses that bar, though the sources themselves scatter by 0.1 to 0.3 eV. The shifts of metal–metal bonds in GaSe and InSe had the right sign and were 33% too small, but are too few for a test. No shift at a vacancy or a hydride was checked.", "series": "XPS shifts: added H atoms in amorphous In–Ga–Zn oxide (In:Ga:Zn = 2:1:3)", "cell": {"name": "cell 3, site 135", "atoms_with_no_defect": "In24 Ga12 Zn36 O90", "side_Å": 12.69, "film's_density_g/cm³": 6.06}, "charge": "−1", "hydrogen_is": "a hydroxyl", "atoms_within_4_Å_of_the_defect_or_described_below,_by_their_numbers_in_this_cell,_xyz_in_Å": "H 162: 0.00 0.00 0.00; O 156: 0.45 -0.53 0.74; O 77: -0.67 0.88 -1.18; Zn 54: -0.34 -2.18 -0.17; In 6: 1.01 2.03 -0.67; In 14: -0.43 0.56 2.53; O 135: 0.58 2.20 1.49; Zn 71: 2.53 -0.47 0.94; O 120: 0.88 -1.70 -2.01; Zn 56: -2.35 1.46 -0.34; O 153: -1.94 -1.72 -1.10; O 83: -2.23 1.26 1.59; In 21: -1.06 -0.67 -2.77; O 102: 2.83 0.96 -0.65; Zn 39: 2.55 -0.65 -1.94; O 73: -0.76 -2.95 1.73; Zn 52: -3.53 -1.18 -0.32; Zn 69: 0.72 -2.33 2.91; O 144: 2.41 -2.34 1.91; O 140: 0.83 -0.55 3.75; O 87: -0.17 3.84 -0.60; O 133: 3.50 -1.66 -0.52; O 88: 3.14 0.77 2.33; O 74: 0.58 -3.93 -0.41; Zn 68: 0.89 -0.03 -4.62", "about_this_form": ["In r²SCAN this form's highest filled level lies over the conduction edge or within 0.3 eV of it, so in a larger cell the band may take its electrons.", "Its H is bonded as at charge +1, and metals nearby trap the two further electrons. Except in Ga-rich films with no In, such forms nearly always lie over their site's form at +1 in HSE06, even with the Fermi level at the conduction edge."], "atoms": [{"line": "O 1s of atom 156", "is": "a hydroxyl's O", "neighbours_(and_how_many_O_each_metal_has)": "Zn at 2.05 Å (5 O), Zn at 2.09 Å (5 O), In at 2.27 Å (6 O); H at 1.014 Å", "from_the_defect_Å": 1.01, "in_the_perfect_film": "Zn at 1.92 Å (4 O), Zn at 2.00 Å (5 O), In at 2.25 Å (6 O), In at 2.28 Å (6 O)", "moved_from_there_Å": 0.25, "initial-state_shift_in_r²SCAN_eV": 0.44, "of_which_the_change_from_the_perfect_film_eV": 0.63, "shift_with_the_hole_eV": {"r²SCAN": 0.81, "LAK": 0.93, "HSE06": 0.76}}, {"line": "In 3d of atom 21", "is": "a metal with a share of the trapped electrons", "neighbours": "O at 2.16, 2.26, 2.33, 2.40 and 2.42 Å; nearest metal Zn at 2.77 Å", "from_the_defect_Å": 3.04, "in_the_perfect_film": "O at 2.09, 2.12, 2.12, 2.16 and 2.22 Å; nearest metal Zn at 3.14 Å", "moved_from_there_Å": 0.45, "s_electrons_gained_in_r²SCAN": 0.11, "initial-state_shift_in_r²SCAN_eV": -0.13, "of_which_the_change_from_the_perfect_film_eV": 0.05, "shift_with_the_hole_eV": {"r²SCAN": -0.94, "LAK": -0.96, "HSE06": -1.11}}, {"line": "Zn 2p of atom 68", "is": "a metal with a share of the trapped electrons", "neighbours": "O at 2.01, 2.05 and 2.17 Å; nearest metal In at 2.77 Å", "from_the_defect_Å": 4.71, "in_the_perfect_film": "O at 1.94, 1.95, 2.01 and 2.14 Å; nearest metal Zn at 2.74 Å", "moved_from_there_Å": 0.3, "s_electrons_gained_in_r²SCAN": 0.07, "initial-state_shift_in_r²SCAN_eV": 0.44, "of_which_the_change_from_the_perfect_film_eV": 0.39, "shift_with_the_hole_eV": {"r²SCAN": -0.33, "LAK": -0.43, "HSE06": -0.45}}], "other_atoms_within_4_Å": {"columns": "the atom (and its neighbours), its distance from the defect in Å, its initial-state shift in r²SCAN, and the change in that from the perfect film, in eV", "rows": ["O 77 (In2Zn) 1.62 -0.48 0.04", "Zn 54 (5 O, was 4 O) 2.22 -0.53 -0.24", "In 6 (5 O, was 6 O) 2.36 -0.05 -0.13", "In 14 (6 O) 2.63 -0.29 -0.01", "O 135 (In4) 2.72 -0.24 0.15", "Zn 71 (5 O) 2.74 -0.06 0.18", "O 120 (In2Zn2, was In2Zn) 2.78 -0.33 -0.57", "Zn 56 (4 O) 2.78 -0.28 -0.01", "O 153 (InZn2) 2.81 -0.60 -0.27", "O 83 (InZn3) 3.02 -0.20 -0.10", "O 102 (InZn3) 3.06 0.06 0.10", "Zn 39 (4 O, was 3 O) 3.27 -0.02 -0.84", "O 73 (GaZn3) 3.50 -0.17 -0.04", "Zn 52 (4 O) 3.73 0.14 -0.06", "Zn 69 (4 O) 3.80 -0.05 0.01", "O 144 (InZn3) 3.87 0.07 -0.08", "O 140 (In2Zn) 3.88 -0.54 -0.01", "O 87 (In3Zn) 3.89 0.19 0.11", "O 133 (In2Zn2) 3.91 0.03 -0.29", "O 88 (In2GaZn) 3.98 -0.14 -0.01", "O 74 (In2GaZn) 3.99 0.04 -0.31"]}, "initial-state_shifts_in_r²SCAN_of_the_cell's_89_O_other_than_a_hydroxyl's": {"mean_change_from_the_perfect_film_of_the_13_within_4_Å_eV": -0.1, "greatest_eV": {"here": 0.76, "at_the_same_sites_in_the_perfect_film": 0.71}, "number_over_+0.8_eV": {"here": 0, "at_the_same_sites_in_the_perfect_film": 0}}, "rough_addition_to_the_shifts_beside_the_defect_if_it_were_alone,_with_no_background_or_free_carriers,_as_a_point_charge_in_the_film's_calculated_static_permittivity_eV": -0.19, "mean_seconds_for_one_hole_on_16_vCPUs,_with_the_last_two_starting_from_r²SCAN's_orbitals": {"the start in PBEsol": 215, "r²SCAN": 342, "LAK": 478, "HSE06": 2216}, "run_times": ["r²SCAN ground state, with core levels and field gradients, in VASP, 2 runs (162 to 163 atoms): 604 to 637 s each on 16 vCPUs (AMD EPYC, Intel Xeon).", "single points with a core hole in r²SCAN, then LAK, then HSE06, in VASP, 3 runs (163 atoms): 2,950 to 3,461 s each on 16 vCPUs (AMD EPYC, Intel Xeon).", "LAK ground state, with core levels and field gradients, in VASP (163 atoms): 855 s on 16 vCPUs (Intel Xeon).", "HSE06 ground state, with core levels and field gradients, in VASP (163 atoms): 2,682 s on 16 vCPUs (Intel Xeon)."]}